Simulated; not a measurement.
{"formula": "CrFeIr", "space_group": "P-6m2", "property": "orbital make-up of the electronic states", "method": {"name": "r²SCAN, with Löwdin's projections of the states", "program": "our DFT code", "known_error": "In our tests on 61 crystals, our DFT code and VASP agreed within 0.05 eV on a centre and 1 point on a share nine times in ten, but another choice of orbitals often changes a share by 10 to 60% of itself, and typically moves a centre by 0.1 eV, or by 0.3 for an early metal's d and 0.7 for a metal's p."}, "notes": ["Our DFT code projects the states on free atoms' orbitals, made orthogonal by Löwdin's method, and our own script averages over energy, so counts and shares are approximate.", "A shell's centre is the mean energy of the middle 80% of its filled states, over all its element's atoms, and its marks are the means around their 10% and 90% points. Its count includes its share of the bonds, so a formally empty shell has one too.", "Energies are from the Fermi level, and states are counted down to −12 eV, or −17 for Cr 3d. A shell may have gaps between its marks, so its centre is a mean and needn't be a level. Weight in a distant band can pull a mark far out, and the centre too.", "Densities of states are of both spins, and are converged to about 5%, except beside narrow peaks and in dips. Those at the Fermi level are averaged over about 0.1 eV, so beside a steep edge they take in its tail.", "The rest of the states lies in shells that aren't named, such as most elements' outer s, or in no orbital, as between the atoms. Most metals' empty p shells aren't projected on, so their neighbours' counts and shares take in part of that weight.", "These states are calculated without spin–orbit coupling, which would split Ir 5d.", "The remaining notes are on the crystal's structure and ground state.", "r²SCAN puts the magnetic metals Cr, Fe and Co too low in energy beside many of their compounds, so one that has been made can seem unstable, most of all where that element is among its competing phases.", "r²SCAN can give a metal moments that are too large, or that the real one lacks, and can choose the wrong order.", "r²SCAN's large moments on Cr made several metals' volumes over 5% too large in our tests."], "structure": {"cell": {"a": 4.137, "c": 2.636}, "sites": [["Cr", "1a", 0, 0, 0], ["Fe", "1c", "1/3", "2/3", 0], ["Ir", "1f", "2/3", "1/3", 0.5]], "relaxed_in": "r²SCAN", "starting_structure": "a calculated one from the Alexandria database"}, "values": {"filled_shells": {"Cr 3d": {"electrons_per_atom": 5.0, "centre_eV": -2.83, "lower_mark_eV": -5.4, "upper_mark_eV": -1.2}, "Fe 3d": {"electrons_per_atom": 6.6, "centre_eV": -3.67, "lower_mark_eV": -5.6, "upper_mark_eV": -1.4}, "Ir 5d": {"electrons_per_atom": 8.0, "centre_eV": -3.78, "lower_mark_eV": -6.0, "upper_mark_eV": -1.4}}, "states_at_the_fermi_level_per_eV_per_atom": 0.49, "mean_states_per_eV_per_atom_in_ranges_from_the_fermi_level": {"−1.5 to 0 eV": 0.64, "−0.3 to 0 eV": 0.25, "0 to 0.3 eV": 1.0, "0 to 1.5 eV": 1.24}, "shares_at_the_fermi_level_percent": {"Ir 5d": 35, "Cr 3d": 33, "Fe 3d": 19, "the rest": 13}, "states_at_the_fermi_level_per_eV_per_atom_of_its_element": {"Cr 3d": 0.49, "Fe 3d": 0.28, "Ir 5d": 0.51}}, "ground_state": {"method": "r²SCAN", "program": "our DFT code", "energy_above_hull_meV_per_atom": 88, "magnetic_order": "antiferromagnetic"}, "notes_on_the_results": {"notes": ["Within 1.5 eV of the Fermi level the density of states, per eV and atom and averaged over about 0.1 eV, is highest (1.57) at +1.00 eV. Within 1.5 eV of the Fermi level it is lowest (0.20) at −0.20 eV."]}, "run_times": {"this_property": ["Our DFT code, r²SCAN single point with density of states (6 atoms, 700 k-points, 4,212-point k-mesh for the density of states, spin-polarised): 22 s on 16 vCPUs (AMD EPYC)."]}}